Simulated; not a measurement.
{"formula": "Sc2AgIn3", "space_group": "Pmm2", "property": "relaxed structure and formation energy", "method": {"name": "r²SCAN", "program": "dft", "known_error": "On alloys and other crystals with few anions or none in our tests, it missed measured formation enthalpies by 0.05 eV per atom and volumes by 1.5% on average. Its competing phases and elements may have used any of our builds. Put on one zero, their energies agreed within 0.13 meV per atom in nine of ten, but about one magnetic run in fifty ended in another state."}, "notes": ["A learned potential took the relaxation's first steps, and DFT finished it. No distortion of lower symmetry was looked for, except any that an order of spins or orbitals brings, so the crystal may be unstable against one.", "The hull is built from a list of measured and predicted phases of these elements, in the same method. Most of those were relaxed by a learned potential and then loosely by DFT, which in a few left the potential's cell as it was.", "In our tests the cohesive energies of 22 transition metals missed by 0.4 eV per atom on average, and a compound carries its elements' errors in proportion.", "The states at the Fermi level are averaged over about 0.1 eV.", "A label such as Sc1 counts that element's sites, in the structure's order.", "The formation energy is relative to hcp Sc (ferromagnetic in r²SCAN, unlike the real metal; the moments lower that metal by about 40 meV per Sc atom), fcc Ag and tetragonal In.", "Our list of phases has no other structure of this formula, so none was compared."], "structure": {"cell": {"a": 3.277, "b": 4.816, "c": 8.305}, "sites": [["Sc", "1a", 0, 0, 0], ["Sc", "1b", 0, 0.5, 0.4965], ["Ag", "1c", 0.5, 0, 0.6717], ["In", "1c", 0.5, 0, 0.3451], ["In", "1d", 0.5, 0.5, 0.1622], ["In", "1d", 0.5, 0.5, 0.8201]], "relaxed_in": "r²SCAN", "before_relaxation": {"source": "a guess, made by putting other elements into a structure that a learned potential had relaxed, and scaling its cell", "space_group": "Pmm2", "cell": {"a": 3.428, "b": 4.685, "c": 8.094}, "sites": [["Sc", "1a", 0, 0, 0], ["Sc", "1b", 0, 0.5, 0.4791], ["Ag", "1c", 0.5, 0, 0.6595], ["In", "1c", 0.5, 0, 0.3247], ["In", "1d", 0.5, 0.5, 0.1549], ["In", "1d", 0.5, 0.5, 0.8235]]}}, "values": {"formation_energy_eV_per_atom": -0.4, "energy_above_hull_meV_per_atom": 41, "cohesive_energy_eV_per_atom": 3.42, "band_gap_eV": 0.0, "states_at_fermi_level_per_eV_per_atom": 0.56, "unenhanced_sommerfeld_coefficient_mJ_per_K2_per_mol_of_atoms": 1.33, "density_g_per_cm3": 6.87, "volume_Å3_per_atom": 21.85, "magnetic_order": "none", "dimensions_of_bonding": 3, "is_polar": true, "nearest_neighbours_Å": {"Ag–In": 2.71, "In–In": 2.84, "Sc–In": 3.15, "Sc–Ag": 3.18}, "neighbours": {"Sc1": "2 Ag at 3.18 Å, 10 In (4 at 3.21, 4 at 3.27 and 2 at 3.30 Å) and 2 Sc at 3.28 Å", "Sc2": "8 In (2 at 3.15, 4 at 3.17 and 2 at 3.22 Å), 4 Ag at 3.26 Å and 2 Sc at 3.28 Å", "Ag": "3 In at 2.71 Å, 6 Sc (2 at 3.18 and 4 at 3.26 Å) and 2 Ag at 3.28 Å", "In1": "1 Ag at 2.71 Å, 4 In (2 at 2.85 and 2 at 3.28 Å) and 6 Sc (4 at 3.17 and 2 at 3.30 Å)", "In2": "5 In (1 at 2.84, 2 at 2.85 and 2 at 3.28 Å) and 6 Sc (4 at 3.21 and 2 at 3.22 Å)", "In3": "2 Ag at 2.71 Å, 3 In (1 at 2.84 and 2 at 3.28 Å) and 6 Sc (2 at 3.15 and 4 at 3.27 Å)"}, "lowest_mixture_of_other_formulas": [{"formula": "Sc2AgIn5", "space_group": "Pbam", "share_of_atoms": 0.444, "formation_energy_eV_per_atom": -0.409, "structure_is_by_analogy": true}, {"formula": "ScIn", "space_group": "P4/mmm", "share_of_atoms": 0.333, "formation_energy_eV_per_atom": -0.556, "structure_is_from": "the Materials Project"}, {"formula": "ScAg2In", "space_group": "Fm-3m", "share_of_atoms": 0.222, "formation_energy_eV_per_atom": -0.337, "structure_is_from": "the Materials Project"}], "energy_above_that_mixture_meV_per_atom": 41}, "notes_on_the_results": {"notes": ["Weak moments appear on a coarse mesh of k-points, but not on the finest."]}, "run_times": {"relaxation_and_ground_state": ["The learned potential PET-MAD, first guess at the structure, which DFT may not use (6 atoms): 15 s on 4 vCPUs (AMD EPYC).", "r²SCAN single point, 12 runs: from 10 s (6 atoms, 240 k-points, light settings) to 2.1 min (6 atoms, 650 k-points, spin-polarised) on 4 vCPUs (AMD EPYC), summing to 7.7 min.", "r²SCAN single point, 2 runs (12 atoms, 144 k-points, spin-polarised, light settings): 15 to 22 s each on 16 vCPUs (AMD EPYC).", "r²SCAN relaxation, 2 runs (6 atoms, 288 k-points, spin-polarised, 5 steps): 18 to 19 s each on 16 vCPUs (AMD EPYC).", "r²SCAN single point with band energies (6 atoms, 324 k-points, bands at 293 k-points): 10 s on 16 vCPUs (AMD EPYC).", "Together these used 54 vCPU-minutes."]}}